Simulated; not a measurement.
{"formula": "Fr3(B12H12)At", "space_group": "R-3m", "property": "refractive index and optical absorption", "method": {"name": "r²SCAN by independent particles, moved to HSE06's gap, without excitons, local fields, phonons or spin–orbit coupling", "program": "dft", "known_error": "In our tests on 54 crystals with direct gaps over 1.2 eV, it missed the refractive index measured below the gap by 3% on average, while Abbe numbers were about a quarter too high, and absorption near the edge was often only half the measured."}, "notes": ["The onsets rest on HSE06's gap, which is too narrow in such halides, and leave out excitons, which lower a real edge and so take back part of that error. In our tests on five, that gap lay from 1.5 eV under the measured edge of absorption to 0.3 above it.", "The remaining notes are on the crystal's structure and ground state.", "Nearly all the compounds of At and Fr from which the hull is built are copies of like elements' compounds, so a missing competing phase is likelier than usual.", "Spin–orbit coupling, left out unless a result names it, is strong in At. In our r²SCAN tests it raised four astatides' formation energies by 0.2 eV per At atom, lowered KAtF₄'s by as much, and narrowed the astatides' gaps by up to 0.9 eV.", "The gap in r²SCAN is typically 20 to 30% too narrow, by our tests.", "With spin–orbit coupling a gap in r²SCAN is usually too narrow, so it needn't be nearer the real one than the gap without."], "caution": "Some of these results are doubtful; see the notes after them.", "structure": {"cell": {"a": 11.024, "c": 12.233}, "sites": [["Fr", "9d", 0.5, 0, 0.5], ["B", "18h", 0.0538, 0.9462, 0.3901], ["B", "18h", 0.087, 0.913, 0.526], ["H", "18h", 0.0922, 0.9078, 0.3125], ["H", "18h", 0.1488, 0.8512, 0.5449], ["At", "3a", 0, 0, 0]], "relaxed_in": "r²SCAN", "starting_structure": "a guess, made by putting other elements into another crystal's structure, with its cell estimated from like compounds, by learned potentials and a fit to DFT's volumes"}, "values": {"refractive_index_at_long_wavelengths": 1.79, "electronic_permittivity": 3.22, "refractive_index_at_589_nm": 1.83, "refractive_index_at_589_nm_by_polarisation": {"across c": 1.83, "along c": 1.82}, "birefringence_at_long_wavelengths": 0.008, "birefringence_at_589_nm": 0.009, "abbe_number": 34, "onset_of_direct_absorption_at_1_per_μm_eV": 4.8, "onset_above_band_gap_eV": 0.05, "onset_of_direct_absorption_at_10_per_μm_eV": 5.78, "direct_absorption_at_589_nm_per_μm": 0, "efficiency_of_an_ideal_solar_cell_0.5_μm_thick_by_direct_absorption_percent": 0.0}, "ground_state": {"method": "r²SCAN", "program": "dft", "energy_above_hull_meV_per_atom": 4, "magnetic_order": "none"}, "notes_on_the_results": {"notes": ["Every transition is moved up by 0.46 eV, which makes the least direct gap 4.75 eV, as in HSE06. That is also its band gap.", "The transition across r²SCAN's least direct gap, at Γ, is allowed: its Kane energy 2|p|²/m is 3.79 eV, as a mean over polarisations (4.4 across c and 2.5 along c). That is summed over the 3 transitions within about 0.03 eV of the lowest.", "The polarisations' onsets lie close together: their spread, from where one reaches 1 per μm to where all do, is 0.04 eV.", "Up to 12 eV, the mean ε₂, smoothed by 0.1 eV, has peaks of 8.8 at 8.0 eV and 3.8 at 9.5 eV.", "Spin–orbit coupling, which is left out, narrows the least direct gap by 0.76 eV, and may move the onsets by as much."]}, "run_times": {"this_property": ["HSE06 single point with band energies (28 atoms, 3×3×3 k-mesh, bands at 2 k-points): 30 s on 32 vCPUs (Intel Xeon).", "r²SCAN single point with independent-particle optics, 2 runs (28 atoms, 54 k-points): 54 s (1 k-point for the optics, 51 empty bands) and 20 min (89 empty bands, k·p interpolation between the k-points) on 4 vCPUs (Intel Xeon).", "Together these used 98 vCPU-minutes."]}}